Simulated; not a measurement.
{"material": "amorphous La₀.₈Al₀.₂O₁.₅ on InGaAs₂", "family": "amorphous insulators on silicon, germanium and other cubic channels", "design": {"channel": "InGaAs2", "host": "La", "guest": "Al", "share": 0.2, "nitrogen": 0}, "what": "one periodic stack of amorphous La₀.₈Al₀.₂O₁.₅ and InGaAs₂(001), with two interfaces", "formula": "Al11Ga24In24La43As40O93", "method": "A stack is periodic, with two abrupt interfaces on InGaAs₂(001), and has no native oxide, interlayer, hydrogen or fixed charge. Both of the channel's faces end in Ga and In. The insulator has just enough extra anions to take the electrons of the faces' cut bonds. The channel is an unstrained, ordered cell of eight atoms, and not a random alloy. The insulator was melted and quenched between the faces by the learned potential PET-MAD, with every mass set to 25 u, under restraints that keep the channel whole, its back bonds free of anions, the anions apart and the film unpolarised. Then r²SCAN relaxed it for up to about eight steps at one k-point, with the channel's inner planes held, and lined up the two sides by the potentials at their atoms. The insulator's edges are medians over 6 cells of the glass alone, which PET-MAD quenched and r²SCAN relaxed. They are from PBE0 with 1/ε∞ of exact exchange, in one snapshot of PET-MAD's zero-point and 300 K vibrations. The channel's edges are HSE06's at r²SCAN's lattice, with the valence edge raised as spin–orbit coupling raises r²SCAN's. The code is our DFT code, but for the channel's lattice and spin–orbit shift and the glass's ε∞, which are VASP's.", "check_against_measurements": {"summary": "This method failed its check, against internal photoemission from one group on 12 channels and photoemission from seven groups on silicon. Between channels, a change in the insulator's conduction edge over the channel's valence edge was 0.68 eV off (root mean square), where 0.5 was allowed and predicting no change gives 0.70. A change of insulator was 0.69 eV off for electrons, against 0.64, and 0.87 for holes, against 0.92. Without silica, both were about twice as far off as predicting no change. Against internal photoemission, the conduction edges of insulators other than silica lay 0.5 eV too low on silicon, on average, and 0.5 eV too high on germanium. Barriers for holes were 0.7 eV too high on average, and Al₂O₃'s and HfO₂'s on silicon 0.9 to 2.3 eV too high. Nine of the alloy channels weren't compared, SiGe among them. The channel's gap, which the barrier for electrons subtracts, is unchecked, as are the density, the permittivity and the bonds.", "properties": {}}, "caveats": ["The potential feels no long-range field, and it sets where the ions near the interface end up, and so the interface's dipole. Melting eight pairs again in r²SCAN moved their mean barriers by up to 0.7 eV, and the standard errors leave that out.", "A stack has a gap if r²SCAN gives it over 0.3 eV at its one k-point. The others are averaged in, and the mean is unsound if they are the majority.", "By our own rule, a cell is partly crystallised if its cations' strongest Bragg peak is over half a perfect crystal's. Glassy ones have 0.15 to 0.4 of it, and some lie between.", "The hybrid's gaps of these glasses can miss those of real films by about 2 eV either way. Silica's is 9.9 eV against a measured 8.9 (Afanas'ev and Stesmans, 2000)."], "this_stack": {"electron_barrier_ev": 3.594, "hole_barrier_ev": 1.372, "r2scan_gap_at_one_k_point_ev": 1.431}, "mean_of_all_stacks": {"electron_barrier_ev": 2.986, "hole_barrier_ev": 1.981, "percent_with_a_gap": 100.0}, "partly_crystallised": false, "strongest_bragg_peak_of_the_cations": 0.26, "mean_atom_of_the_channel_faces": {"bonds_to_insulator_anions": 2.062, "bonds_to_insulator_cations": 0.062, "bonds_along_the_face": 0.0, "share_with_under_four_bonds": 0.062}, "largest_force_left_ev_angstrom": 0.44, "quench_ps": 13.8, "structure_from_learned_potential": {"lattice_angstrom": [[11.782, 0.0, 0.0], [0.0, 11.782, 0.0], [0.0, 0.0, 34.118]], "sites_fractional": [["Ga", 0.9954, 0.9925, 0.428], ["In", 0.2021, 0.2264, 0.4313], ["Ga", 0.9959, 0.5385, 0.4453], ["In", 0.2275, 0.7288, 0.4312], ["Ga", 0.5334, 0.0285, 0.4376], ["In", 0.7443, 0.2452, 0.4312], ["Ga", 0.5398, 0.5255, 0.4264], ["In", 0.7651, 0.7641, 0.4212], ["As", 0.0947, 0.3855, 0.3951], ["As", 0.3847, 0.1306, 0.3959], ["As", 0.1173, 0.8704, 0.3866], ["As", 0.3884, 0.6271, 0.3905], ["As", 0.6216, 0.375, 0.3867], ["As", 0.8863, 0.1292, 0.3885], ["As", 0.6089, 0.8853, 0.3888], ["As", 0.8965, 0.624, 0.3874], ["Ga", 0.9998, 0.2547, 0.3458], ["In", 0.2564, 0.0031, 0.3469], ["Ga", 0.0045, 0.7514, 0.3432], ["In", 0.2455, 0.4947, 0.348], ["Ga", 0.4971, 0.2497, 0.346], ["In", 0.752, 0.004, 0.345], ["Ga", 0.4986, 0.7517, 0.3448], ["In", 0.7546, 0.5021, 0.3443], ["As", 0.1151, 0.125, 0.3021], ["As", 0.385, 0.375, 0.3021], ["As", 0.1151, 0.625, 0.3021], ["As", 0.385, 0.875, 0.3021], ["As", 0.6151, 0.125, 0.3021], ["As", 0.885, 0.375, 0.3021], ["As", 0.6151, 0.625, 0.3021], ["As", 0.885, 0.875, 0.3021], ["Ga", 0.0, 0.0, 0.259], ["In", 0.25, 0.25, 0.259], ["Ga", 0.0, 0.5, 0.259], ["In", 0.25, 0.75, 0.259], ["Ga", 0.5, 0.0, 0.259], ["In", 0.75, 0.25, 0.259], ["Ga", 0.5, 0.5, 0.259], ["In", 0.75, 0.75, 0.259], ["As", 0.1151, 0.375, 0.2158], ["As", 0.385, 0.125, 0.2158], ["As", 0.1151, 0.875, 0.2158], ["As", 0.385, 0.625, 0.2158], ["As", 0.6151, 0.375, 0.2158], ["As", 0.885, 0.125, 0.2158], ["As", 0.6151, 0.875, 0.2158], ["As", 0.885, 0.625, 0.2158], ["Ga", 0.0, 0.25, 0.1727], ["In", 0.25, 0.0, 0.1727], ["Ga", 0.0, 0.75, 0.1727], ["In", 0.25, 0.5, 0.1727], ["Ga", 0.5, 0.25, 0.1727], ["In", 0.75, 0.0, 0.1727], ["Ga", 0.5, 0.75, 0.1727], ["In", 0.75, 0.5, 0.1727], ["As", 0.1151, 0.125, 0.1295], ["As", 0.385, 0.375, 0.1295], ["As", 0.1151, 0.625, 0.1295], ["As", 0.385, 0.875, 0.1295], ["As", 0.6151, 0.125, 0.1295], ["As", 0.885, 0.375, 0.1295], ["As", 0.6151, 0.625, 0.1295], ["As", 0.885, 0.875, 0.1295], ["Ga", 0.0043, 0.9991, 0.0891], ["In", 0.2427, 0.2534, 0.0847], ["Ga", 0.9954, 0.5024, 0.0836], ["In", 0.2526, 0.7437, 0.0879], ["Ga", 0.5024, 0.9993, 0.0872], ["In", 0.7412, 0.2585, 0.0853], ["Ga", 0.5046, 0.4985, 0.086], ["In", 0.7522, 0.7453, 0.0856], ["As", 0.1131, 0.3824, 0.0376], ["As", 0.384, 0.1201, 0.0445], ["As", 0.1082, 0.8648, 0.048], ["As", 0.3855, 0.6196, 0.0448], ["As", 0.6134, 0.3825, 0.0374], ["As", 0.8887, 0.1282, 0.0498], ["As", 0.6167, 0.8744, 0.0433], ["As", 0.8672, 0.613, 0.0386], ["Ga", 0.973, 0.2582, 0.0015], ["In", 0.2755, 0.9543, 0.0102], ["Ga", 0.982, 0.7542, 0.0032], ["In", 0.3046, 0.4558, 0.0004], ["Ga", 0.4521, 0.2851, 0.0025], ["In", 0.778, 0.9874, 0.0081], ["Ga", 0.5012, 0.7423, 0.0028], ["In", 0.7254, 0.5064, 0.9805], ["O", 0.5215, 0.4735, 0.6678], ["O", 0.4525, 0.2872, 0.7943], ["O", 0.7246, 0.9212, 0.6459], ["La", 0.4931, 0.0688, 0.564], ["O", 0.3221, 0.5453, 0.9466], ["Al", 0.7601, 0.1695, 0.5907], ["O", 0.1105, 0.6327, 0.4617], ["La", 0.2918, 0.7091, 0.7555], ["O", 0.1126, 0.0767, 0.4514], ["O", 0.2855, 0.9062, 0.7251], ["La", 0.0124, 0.0211, 0.5712], ["O", 0.0063, 0.3236, 0.5197], ["La", 0.9128, 0.9986, 0.6677], ["O", 0.5145, 0.7169, 0.7155], ["O", 0.8862, 0.8615, 0.8877], ["O", 0.3028, 0.8017, 0.48], ["O", 0.0086, 0.1652, 0.9602], ["Al", 0.8788, 0.5356, 0.6437], ["O", 0.704, 0.082, 0.9646], ["O", 0.6617, 0.1943, 0.8135], ["O", 0.3577, 0.4212, 0.8767], ["O", 0.8195, 0.5889, 0.7444], ["O", 0.1615, 0.3725, 0.9295], ["O", 0.5926, 0.6574, 0.969], ["La", 0.7649, 0.2484, 0.9315], ["La", 0.2681, 0.9619, 0.6597], ["Al", 0.5481, 0.6285, 0.5631], ["La", 0.5015, 0.5584, 0.9085], ["La", 0.4335, 0.3344, 0.7103], ["Al", 0.8705, 0.2606, 0.5198], ["O", 0.9604, 0.8587, 0.6176], ["La", 0.7774, 0.9842, 0.7602], ["La", 0.1631, 0.4538, 0.6836], ["La", 0.0084, 0.4878, 0.5643], ["O", 0.167, 0.5859, 0.7961], ["La", 0.5976, 0.0587, 0.6702], ["O", 0.8824, 0.1129, 0.6122], ["La", 0.494, 0.7537, 0.4839], ["Al", 0.6969, 0.1034, 0.8511], ["La", 0.2524, 0.7469, 0.9328], ["O", 0.4327, 0.8338, 0.7843], ["O", 0.1797, 0.8266, 0.8051], ["O", 0.0127, 0.3742, 0.7175], ["O", 0.5156, 0.9515, 0.4849], ["O", 0.8009, 0.425, 0.6646], ["La", 0.5414, 0.8207, 0.8453], ["La", 0.0781, 0.9161, 0.7525], ["O", 0.3948, 0.8435, 0.9803], ["O", 0.3468, 0.0926, 0.8996], ["O", 0.4109, 0.6427, 0.5423], ["La", 0.2176, 0.182, 0.9385], ["La", 0.4401, 0.6496, 0.6593], ["O", 0.6143, 0.1485, 0.8911], ["Al", 0.854, 0.9528, 0.8494], ["La", 0.9836, 0.7579, 0.507], ["Al", 0.1466, 0.2762, 0.524], ["O", 0.1057, 0.1077, 0.8844], ["O", 0.1376, 0.3232, 0.8157], ["O", 0.9122, 0.3109, 0.7867], ["O", 0.6873, 0.0656, 0.5616], ["Al", 0.6022, 0.3165, 0.7923], ["O", 0.2654, 0.7851, 0.6266], ["La", 0.7436, 0.7734, 0.9274], ["La", 0.9881, 0.5086, 0.7729], ["O", 0.8413, 0.0994, 0.8698], ["La", 0.7079, 0.5079, 0.5027], ["O", 0.4011, 0.7166, 0.8879], ["O", 0.2474, 0.2907, 0.4859], ["O", 0.0328, 0.6739, 0.7249], ["O", 0.8259, 0.5533, 0.5947], ["La", 0.1051, 0.2271, 0.7556], ["La", 0.015, 0.9746, 0.9281], ["La", 0.2673, 0.2181, 0.6053], ["O", 0.0274, 0.518, 0.6347], ["O", 0.7973, 0.296, 0.564], ["O", 0.3529, 0.9354, 0.5499], ["O", 0.5867, 0.9522, 0.736], ["O", 0.8662, 0.6714, 0.6655], ["O", 0.8908, 0.1132, 0.5183], ["La", 0.3007, 0.436, 0.8043], ["O", 0.6473, 0.6365, 0.4469], ["La", 0.3877, 0.4113, 0.5255], ["Al", 0.5488, 0.8163, 0.7516], ["O", 0.6355, 0.354, 0.7436], ["O", 0.8284, 0.5905, 0.9359], ["La", 0.986, 0.2481, 0.8483], ["O", 0.579, 0.6715, 0.6102], ["La", 0.0795, 0.7297, 0.6523], ["O", 0.8913, 0.8896, 0.4542], ["O", 0.1644, 0.1391, 0.5432], ["O", 0.254, 0.358, 0.7399], ["La", 0.2328, 0.988, 0.8474], ["La", 0.6196, 0.5678, 0.7566], ["Al", 0.2479, 0.4736, 0.9067], ["O", 0.9262, 0.5794, 0.8343], ["O", 0.657, 0.4211, 0.9294], ["O", 0.1422, 0.851, 0.8903], ["O", 0.6548, 0.1112, 0.4549], ["O", 0.4429, 0.1438, 0.7075], ["O", 0.8543, 0.8599, 0.5428], ["O", 0.0829, 0.6611, 0.5579], ["O", 0.8908, 0.3637, 0.8919], ["O", 0.6342, 0.4434, 0.8186], ["O", 0.2633, 0.6202, 0.6904], ["La", 0.8211, 0.3006, 0.7194], ["La", 0.5176, 0.0309, 0.9421], ["O", 0.9073, 0.5584, 0.4911], ["O", 0.4301, 0.0354, 0.8307], ["La", 0.7701, 0.5083, 0.863], ["O", 0.8659, 0.8471, 0.7256], ["O", 0.1518, 0.5832, 0.8939], ["O", 0.2005, 0.0698, 0.7849], ["O", 0.1425, 0.0774, 0.6262], ["La", 0.3978, 0.0339, 0.7626], ["O", 0.1921, 0.9833, 0.9586], ["O", 0.9357, 0.9415, 0.8078], ["O", 0.1975, 0.376, 0.5602], ["O", 0.4191, 0.5522, 0.7681], ["O", 0.8858, 0.8656, 0.979], ["O", 0.2934, 0.3364, 0.6565], ["O", 0.4459, 0.217, 0.9553], ["O", 0.7086, 0.9624, 0.833], ["O", 0.0871, 0.8978, 0.6839], ["O", 0.6487, 0.6637, 0.8781], ["O", 0.1161, 0.8934, 0.5269], ["La", 0.7543, 0.9872, 0.5036], ["O", 0.8722, 0.3635, 0.979], ["O", 0.6356, 0.6979, 0.5286], ["O", 0.6419, 0.7504, 0.785], ["O", 0.9799, 0.0822, 0.7321], ["O", 0.4195, 0.2482, 0.5573], ["O", 0.6542, 0.2138, 0.6252], ["La", 0.0015, 0.5015, 0.9402], ["Al", 0.8844, 0.6996, 0.717], ["La", 0.2576, 0.7649, 0.5586], ["La", 0.0751, 0.7097, 0.8446], ["La", 0.6544, 0.4127, 0.6182], ["O", 0.4196, 0.0649, 0.6251], ["O", 0.7575, 0.1154, 0.7067], ["O", 0.5976, 0.8886, 0.9089], ["O", 0.5122, 0.4754, 0.4764], ["La", 0.2518, 0.0021, 0.4974], ["O", 0.5747, 0.4805, 0.557], ["La", 0.776, 0.7817, 0.6047], ["O", 0.7862, 0.3256, 0.4827], ["O", 0.0703, 0.688, 0.9657], ["La", 0.4506, 0.2128, 0.86]]}, "structure_after_r2scan": {"lattice_angstrom": [[11.782, 0.0, 0.0], [0.0, 11.782, 0.0], [0.0, 0.0, 34.118]], "sites_fractional": [["Ga", 0.0018, 0.992, 0.425], ["In", 0.2027, 0.228, 0.4296], ["Ga", 0.9921, 0.5414, 0.4429], ["In", 0.2308, 0.7248, 0.4279], ["Ga", 0.5295, 0.041, 0.4328], ["In", 0.7442, 0.2502, 0.4293], ["Ga", 0.545, 0.5347, 0.4272], ["In", 0.7636, 0.7663, 0.4216], ["As", 0.0926, 0.3852, 0.3935], ["As", 0.3841, 0.1401, 0.392], ["As", 0.1204, 0.8685, 0.3843], ["As", 0.3921, 0.625, 0.3887], ["As", 0.6192, 0.379, 0.3859], ["As", 0.8889, 0.132, 0.388], ["As", 0.6079, 0.8869, 0.3883], ["As", 0.8935, 0.6284, 0.3858], ["Ga", 0.0009, 0.2546, 0.3453], ["In", 0.2582, 0.0049, 0.3467], ["Ga", 0.0043, 0.752, 0.3426], ["In", 0.2463, 0.4941, 0.3483], ["Ga", 0.4992, 0.2533, 0.345], ["In", 0.7531, 0.0048, 0.3458], ["Ga", 0.5006, 0.7532, 0.3451], ["In", 0.7544, 0.5023, 0.3444], ["As", 0.1151, 0.125, 0.3021], ["As", 0.385, 0.375, 0.3021], ["As", 0.1151, 0.625, 0.3021], ["As", 0.385, 0.875, 0.3021], ["As", 0.6151, 0.125, 0.3021], ["As", 0.885, 0.375, 0.3021], ["As", 0.6151, 0.625, 0.3021], ["As", 0.885, 0.875, 0.3021], ["Ga", 0.0, 0.0, 0.259], ["In", 0.25, 0.25, 0.259], ["Ga", 0.0, 0.5, 0.259], ["In", 0.25, 0.75, 0.259], ["Ga", 0.5, 0.0, 0.259], ["In", 0.75, 0.25, 0.259], ["Ga", 0.5, 0.5, 0.259], ["In", 0.75, 0.75, 0.259], ["As", 0.1151, 0.375, 0.2158], ["As", 0.385, 0.125, 0.2158], ["As", 0.1151, 0.875, 0.2158], ["As", 0.385, 0.625, 0.2158], ["As", 0.6151, 0.375, 0.2158], ["As", 0.885, 0.125, 0.2158], ["As", 0.6151, 0.875, 0.2158], ["As", 0.885, 0.625, 0.2158], ["Ga", 0.0, 0.25, 0.1727], ["In", 0.25, 0.0, 0.1727], ["Ga", 0.0, 0.75, 0.1727], ["In", 0.25, 0.5, 0.1727], ["Ga", 0.5, 0.25, 0.1727], ["In", 0.75, 0.0, 0.1727], ["Ga", 0.5, 0.75, 0.1727], ["In", 0.75, 0.5, 0.1727], ["As", 0.1151, 0.125, 0.1295], ["As", 0.385, 0.375, 0.1295], ["As", 0.1151, 0.625, 0.1295], ["As", 0.385, 0.875, 0.1295], ["As", 0.6151, 0.125, 0.1295], ["As", 0.885, 0.375, 0.1295], ["As", 0.6151, 0.625, 0.1295], ["As", 0.885, 0.875, 0.1295], ["Ga", 0.0048, 0.9984, 0.0884], ["In", 0.248, 0.2492, 0.0861], ["Ga", 0.9952, 0.5033, 0.0838], ["In", 0.2542, 0.7402, 0.0866], ["Ga", 0.5082, 0.9926, 0.0886], ["In", 0.7447, 0.2549, 0.0858], ["Ga", 0.5017, 0.4987, 0.0858], ["In", 0.755, 0.743, 0.0854], ["As", 0.113, 0.3716, 0.0394], ["As", 0.3879, 0.1103, 0.0469], ["As", 0.1096, 0.8646, 0.047], ["As", 0.3829, 0.6117, 0.0412], ["As", 0.6213, 0.3878, 0.0383], ["As", 0.89, 0.1272, 0.0483], ["As", 0.6184, 0.8704, 0.0432], ["As", 0.87, 0.613, 0.0378], ["Ga", 0.9704, 0.2597, 0.9997], ["In", 0.2782, 0.9512, 0.0088], ["Ga", 0.984, 0.7557, 0.0013], ["In", 0.2657, 0.4691, 0.9933], ["Ga", 0.4826, 0.2604, 0.0104], ["In", 0.7737, 0.9903, 0.0063], ["Ga", 0.5024, 0.7411, 0.001], ["In", 0.7294, 0.5109, 0.9783], ["O", 0.5281, 0.4809, 0.675], ["O", 0.4572, 0.291, 0.79], ["O", 0.7165, 0.9286, 0.6386], ["La", 0.5032, 0.0666, 0.5595], ["O", 0.3343, 0.5572, 0.9446], ["Al", 0.765, 0.1849, 0.5876], ["O", 0.1114, 0.6302, 0.4568], ["La", 0.2889, 0.7141, 0.7548], ["O", 0.124, 0.0713, 0.4475], ["O", 0.2833, 0.9014, 0.7232], ["La", 0.0226, 0.0284, 0.5708], ["O", 0.0175, 0.3311, 0.5153], ["La", 0.905, 0.005, 0.6649], ["O", 0.5126, 0.7252, 0.7142], ["O", 0.8864, 0.8678, 0.8859], ["O", 0.2971, 0.8034, 0.4759], ["O", 0.0024, 0.1729, 0.9566], ["Al", 0.8813, 0.5448, 0.6424], ["O", 0.6923, 0.0968, 0.9669], ["O", 0.6666, 0.1945, 0.8103], ["O", 0.3592, 0.421, 0.8765], ["O", 0.8147, 0.6004, 0.7412], ["O", 0.182, 0.3931, 0.9418], ["O", 0.5959, 0.659, 0.9674], ["La", 0.7705, 0.2524, 0.93], ["La", 0.2721, 0.9719, 0.6594], ["Al", 0.5434, 0.624, 0.5634], ["La", 0.5093, 0.5597, 0.9075], ["La", 0.4324, 0.3315, 0.7114], ["Al", 0.8824, 0.2677, 0.5159], ["O", 0.96, 0.8652, 0.6148], ["La", 0.773, 0.0035, 0.7593], ["La", 0.165, 0.4501, 0.6811], ["La", 0.0095, 0.4858, 0.564], ["O", 0.1629, 0.5856, 0.7938], ["La", 0.5945, 0.0628, 0.6662], ["O", 0.8852, 0.123, 0.6093], ["La", 0.4859, 0.7821, 0.492], ["Al", 0.6944, 0.1094, 0.8504], ["La", 0.2607, 0.7536, 0.9305], ["O", 0.4327, 0.839, 0.7834], ["O", 0.1742, 0.8305, 0.8033], ["O", 0.0115, 0.38, 0.7156], ["O", 0.4816, 0.9842, 0.4796], ["O", 0.8054, 0.4328, 0.6633], ["La", 0.5437, 0.8192, 0.8434], ["La", 0.0695, 0.9226, 0.7507], ["O", 0.3989, 0.8457, 0.9782], ["O", 0.3576, 0.1075, 0.9029], ["O", 0.4066, 0.6351, 0.542], ["La", 0.2168, 0.1865, 0.9389], ["La", 0.4325, 0.6499, 0.6605], ["O", 0.6107, 0.1583, 0.8896], ["Al", 0.852, 0.9607, 0.8483], ["La", 0.9949, 0.7605, 0.5045], ["Al", 0.1556, 0.2794, 0.5218], ["O", 0.1057, 0.1083, 0.8837], ["O", 0.1548, 0.3063, 0.8196], ["O", 0.923, 0.3202, 0.7873], ["O", 0.6961, 0.0849, 0.5553], ["Al", 0.6075, 0.3184, 0.7902], ["O", 0.2668, 0.7919, 0.6274], ["La", 0.7451, 0.779, 0.9265], ["La", 0.982, 0.5215, 0.7688], ["O", 0.8376, 0.1067, 0.87], ["La", 0.7104, 0.5105, 0.5039], ["O", 0.4031, 0.7186, 0.8849], ["O", 0.2528, 0.2946, 0.4826], ["O", 0.0251, 0.6981, 0.7258], ["O", 0.8274, 0.5615, 0.5937], ["La", 0.1007, 0.2328, 0.7566], ["La", 0.0174, 0.9751, 0.9267], ["La", 0.2809, 0.2241, 0.603], ["O", 0.029, 0.5255, 0.6339], ["O", 0.8133, 0.3071, 0.5601], ["O", 0.3913, 0.899, 0.5425], ["O", 0.5857, 0.9574, 0.7352], ["O", 0.8669, 0.681, 0.6641], ["O", 0.9085, 0.121, 0.513], ["La", 0.2987, 0.4403, 0.8035], ["O", 0.6479, 0.6444, 0.4478], ["La", 0.3948, 0.4111, 0.5226], ["Al", 0.5501, 0.8205, 0.751], ["O", 0.6424, 0.3529, 0.7417], ["O", 0.8304, 0.5986, 0.9348], ["La", 0.9874, 0.2515, 0.8477], ["O", 0.571, 0.6536, 0.6118], ["La", 0.08, 0.739, 0.6551], ["O", 0.8968, 0.8904, 0.4504], ["O", 0.1748, 0.1408, 0.5397], ["O", 0.2512, 0.3595, 0.7387], ["La", 0.227, 0.9934, 0.8441], ["La", 0.6137, 0.5671, 0.7509], ["Al", 0.2568, 0.4801, 0.9073], ["O", 0.9252, 0.5897, 0.8309], ["O", 0.661, 0.4228, 0.9283], ["O", 0.1445, 0.8536, 0.8896], ["O", 0.6606, 0.1076, 0.4493], ["O", 0.4275, 0.1372, 0.7023], ["O", 0.8558, 0.8583, 0.5371], ["O", 0.0846, 0.6562, 0.5533], ["O", 0.8979, 0.3751, 0.8911], ["O", 0.6365, 0.4437, 0.8169], ["O", 0.2503, 0.6237, 0.6895], ["La", 0.8253, 0.301, 0.7158], ["La", 0.5148, 0.0348, 0.9392], ["O", 0.9059, 0.5651, 0.4878], ["O", 0.4174, 0.046, 0.829], ["La", 0.7723, 0.5146, 0.8591], ["O", 0.8548, 0.8621, 0.7227], ["O", 0.1537, 0.5772, 0.8919], ["O", 0.194, 0.0684, 0.7805], ["O", 0.153, 0.0847, 0.622], ["La", 0.3934, 0.0328, 0.7598], ["O", 0.1973, 0.9916, 0.958], ["O", 0.9322, 0.9605, 0.8063], ["O", 0.2054, 0.3766, 0.5583], ["O", 0.416, 0.553, 0.7657], ["O", 0.8864, 0.8683, 0.977], ["O", 0.3075, 0.3478, 0.6539], ["O", 0.4048, 0.2616, 0.9664], ["O", 0.7059, 0.968, 0.8328], ["O", 0.0841, 0.9153, 0.6819], ["O", 0.6518, 0.6688, 0.8768], ["O", 0.1286, 0.8945, 0.5289], ["La", 0.7728, 0.9997, 0.4997], ["O", 0.8738, 0.3698, 0.978], ["O", 0.6324, 0.7018, 0.532], ["O", 0.6379, 0.7483, 0.7841], ["O", 0.9676, 0.0984, 0.7304], ["O", 0.4227, 0.241, 0.5521], ["O", 0.6569, 0.2256, 0.6218], ["La", 0.9983, 0.5064, 0.9368], ["Al", 0.8764, 0.7149, 0.7155], ["La", 0.2577, 0.7603, 0.5609], ["La", 0.0781, 0.7101, 0.8435], ["La", 0.6496, 0.4277, 0.6213], ["O", 0.4216, 0.0655, 0.6193], ["O", 0.7513, 0.1209, 0.7021], ["O", 0.5962, 0.8959, 0.9087], ["O", 0.5243, 0.4666, 0.4744], ["La", 0.2611, 0.0016, 0.4957], ["O", 0.5751, 0.4773, 0.5563], ["La", 0.7801, 0.7841, 0.6001], ["O", 0.7934, 0.3302, 0.4795], ["O", 0.0785, 0.6852, 0.9661], ["La", 0.4459, 0.2208, 0.8561]]}, "definitions": "The barrier for holes is the channel's valence edge less the insulator's, and that for electrons is the insulator's conduction edge less the channel's. By our own rule, the glass's valence edge passes over one filled level for every 20 anions, which in oxides usually puts it 0.2 to 0.7 eV under the highest, and with nitrogen can put it further. Its conduction edge passes over up to as many empty levels that are spread over fewer than ten atoms.", "run_times": ["r²SCAN and HSE06 on the channel's crystal in our DFT code (8 atoms): 279 s on 16 vCPUs (AMD EPYC).", "melt, quench and vibrations of the glass with PET-MAD, 6 runs (100 atoms): 1,351 to 2,062 s each on 4 vCPUs (AMD EPYC).", "r²SCAN relaxation of the glass in our DFT code, 6 runs (100 atoms): 191 to 629 s each on 16 vCPUs (AMD EPYC, Intel Xeon).", "levels of the glass in our DFT code, once with HSE06 and twice with dielectric-dependent PBE0, 6 runs (100 atoms): 270 to 634 s each on 16 vCPUs (AMD EPYC, Intel Xeon).", "melt and quench of the insulator on the channel with PET-MAD, 10 runs (235 atoms): 1,203 to 5,766 s each on 16 vCPUs (AMD EPYC).", "r²SCAN relaxation of the stack in our DFT code, 10 runs (235 atoms): 320 to 634 s each on 16 vCPUs (AMD EPYC, Intel Xeon)."]}